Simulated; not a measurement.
{"formula": "Na3BaCa2BiSb2", "space_group": "Amm2", "property": "spin–orbit splittings at the band edges", "method": {"name": "r²SCAN with spin–orbit coupling", "program": "dft", "known_error": "In our tests on 11 semiconductors with no atom heavier than tellurium, r²SCAN's split-off energies were typically 5% under the measured ones (in Carrier and Wei, arXiv:cond-mat/0403409), while its gaps are usually too narrow, and its spin splittings have had only one test against measurement (Sakano et al., arXiv:1205.3005)."}, "notes": ["The bands, and so the gap, were made self-consistent with spin–orbit coupling, with no atom moved.", "Coordinates of k are in the reciprocal axes of the conventional cell.", "The remaining notes are on the crystal's structure and ground state.", "Without spin–orbit coupling, the gap in r²SCAN+rVV10 of a compound of Pb, Bi or Po can be far wider than the real one, as it is in PbTe and Bi₂Te₃.", "With spin–orbit coupling a gap in r²SCAN+rVV10 is usually too narrow, so it needn't be nearer the real one than the gap without."], "caution": "Some of these results are doubtful; see the notes after them.", "values": {"r²SCAN_gap_without_the_coupling_eV": 1.13, "r²SCAN_gap_with_the_coupling_eV": 0.83, "valence_top_at": "Γ", "conduction_bottom_at": "zone-boundary point k = (0.5, 0, 0)", "valence_spin_splitting_meV": 0, "valence_spin_splitting_coefficient_α_eV_Å": 0.11, "conduction_spin_splitting_meV": 0, "conduction_spin_splitting_coefficient_α_eV_Å": 0.13}, "structure": {"cell": {"a": 4.832, "b": 14.411, "c": 8.008}, "sites": [["Na", "2a", 0, 0, 0], ["Na", "4d", 0, 0.1219, 0.3667], ["Ba", "2b", 0.5, 0, 0.6771], ["Ca", "4e", 0.5, 0.2091, 0.042], ["Bi", "2b", 0.5, 0, 0.2321], ["Sb", "4d", 0, 0.1752, 0.7519]], "relaxed_in": "r²SCAN+rVV10", "starting_structure": "a calculated one from the Open Quantum Materials Database"}, "ground_state": {"method": "r²SCAN+rVV10", "program": "dft", "energy_above_hull_meV_per_atom": 13, "magnetic_order": "none"}, "notes_on_the_results": {"notes": ["Without the coupling, the valence edge at Γ has three levels within 282 meV. With it, the second pair of levels there lies 221 meV lower than the first, and the third 780 meV lower. The closest fit to one threefold level has a split-off energy of 638 meV. That doesn't count as a value, since without the coupling another level lies only 223 meV beyond them, and may be among those pairs.", "Without the coupling, the conduction edge isn't a threefold level that lies clear of the other bands, so it gets no split-off energy.", "Spins at the valence edge: the band's two branches lie within 1 meV of each other. Near Γ they part by 2αk, with a linear coefficient α of 0.11 eV Å along [1 0 0], 0.07 along [0 1 0], and next to nothing at right angles to both. The spins keep mostly to one axis, along [0 1 0]. Their component along it makes up 95% of their squared length, with each direction of k weighted by its splitting squared. But the spin–orbit field that splits the branches keeps less to one axis than the spins do, since they follow it more fully along some axes than along others. The field's share, which is the largest α² over the sum of α² along α's three principal axes, is 74%, and counts as the overall share. Rashba's pattern makes up 27% of the spins' squared length, with the same weights.", "Spins at the conduction edge: the band's two branches lie within 1 meV of each other. Near the zone-boundary point k = (0.5, 0, 0) they part by 2αk, with a linear coefficient α of 0.13 eV Å along [0 1 0], 0.05 along [1 0 0], and next to nothing at right angles to both. The spins mix Rashba's pattern with Dresselhaus's. Their component along any one axis makes up at most 86% of their squared length, with each direction of k weighted by its splitting squared. Rashba's pattern makes up 84% of the spins' squared length, with the same weights."]}, "run_times": {"this_property": ["r²SCAN single point, 2 runs (9 atoms): 13 s (45 k-points) and 54 s (144 k-points) on 4 vCPUs (Intel Xeon).", "r²SCAN single point with band energies, 2 runs (9 atoms, 45 k-points): 13 s (bands at 8 k-points) and 31 s (bands at 64 k-points) on 4 vCPUs (Intel Xeon).", "r²SCAN+SOC single point with band energies (9 atoms, 45 k-points, with a search for the band edges over many further k-points): 69 s on 16 vCPUs (Intel Xeon).", "Together these used 26 vCPU-minutes."]}}